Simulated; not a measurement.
{"formula": "Tb8CoGa3", "space_group": "P6_3mc", "property": "Bader charges", "method": {"name": "r²SCAN, with Bader's analysis of the density", "program": "our DFT code", "known_error": "In our tests on ten compounds of lanthanides with 4f in the core, our DFT code's charge on the lanthanide was 0.03 to 0.08 e higher than VASP's, and no other element's differed by more."}, "notes": ["Sites are numbered by element in the order of the structure's list, and are given only where an element's atoms differ by 0.05 e or more.", "A Bader charge is not an oxidation state: in a salt it's usually smaller, and in an alloy it also counts how the atoms share the space.", "Our own script averages the atoms' charges, and gives any maximum of the density on a bond between two like atoms of a non-metal or metalloid to those atoms.", "The remaining notes are on the crystal's structure and ground state.", "Tb is calculated as trivalent, with its 4f electrons held in the core, so their moment and levels are left out. Its PAW file is pslibrary's, regenerated with an added f projector that was set by agreement with VASP.", "r²SCAN can choose the wrong magnetic order, or give one to a crystal that really has none."], "caution": "The crystal's structure or ground state is in some doubt; see the notes after the results.", "values": {"mean_charges_e": {"Tb": 1.1, "Co": -2.47, "Ga": -2.1}, "charges_of_unlike_sites_e": {"Tb1": 1.16, "Tb2": 1.07, "Tb3": 1.08, "Tb4": 1.1}, "mean_basin_volumes_Å3": {"Tb": 21.2, "Co": 29.0, "Ga": 34.2}}, "structure": {"cell": {"a": 10.008, "c": 6.937}, "sites": [["Tb", "2a", 0, 0, 0], ["Tb", "2b", "1/3", "2/3", 0.0994], ["Tb", "6c", 0.1722, 0.8278, 0.7802], ["Tb", "6c", 0.4631, 0.5369, 0.4802], ["Co", "2b", "1/3", "2/3", 0.7132], ["Ga", "6c", 0.1639, 0.8361, 0.2294]], "relaxed_in": "r²SCAN", "starting_structure": "a calculated one from the Materials Project"}, "ground_state": {"method": "r²SCAN", "program": "our DFT code", "energy_above_hull_meV_per_atom": 0, "magnetic_order_without_4f_moments": "antiferromagnetic", "kind_of_order_is_decided_in_this_method": false}, "notes_on_the_results": {"notes": ["The remaining notes are on the crystal's structure and ground state.", "The magnetic order is undecided, since the lowest states are too close to rank with confidence. DFT often gives a metal weak moments, outside its 4f shells, that the real one lacks, so this one's may not be real.", "Calculated moments can open a gap as narrow as this crystal's in one that is really a metal, as r²SCAN's do in TaSe₂, though a real gap may also be wider."]}, "run_times": {"this_property": ["Our DFT code, r²SCAN single point with Bader charges (48 atoms, 100 k-points, spin-polarised): 8.2 min on 32 vCPUs (AMD EPYC).", "Our DFT code, r²SCAN single point with Bader charges (48 atoms, 100 k-points, spin-polarised): 10 min on 16 vCPUs (AMD EPYC).", "Together these used 7.2 vCPU-hours."]}}